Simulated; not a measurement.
{"formula": "VPd5Au2", "space_group": "Pbam", "property": "plasma frequency and Fermi velocity", "method": {"name": "r²SCAN", "program": "The DFT code and BoltzTraP2 26.3.1", "known_error": "In our tests on 28 metals, its plasma frequencies missed the measured ones by 13% in the median and were mostly too high, most of all in the magnets Fe and FeSn, at 1.7 and 2.6 times the measured."}, "notes": ["BoltzTraP2 interpolated the bands from 1017 irreducible k-points. The sums over the Fermi surface are at 300 K, without spin–orbit coupling. The plasma frequency is Drude's, unscreened. All electrons are taken to have one mean free path λ, which isn't calculated. Correlations that make electrons heavier are left out.", "These are the figures of the magnetic order that is given, and can change much with that order.", "The remaining notes are on the crystal's structure and ground state.", "r²SCAN can give a metal moments that are too large, or that the real one lacks, and can choose the wrong order."], "caution": "The crystal's structure or ground state is in some doubt; see the notes after the results.", "structure": {"cell": {"a": 5.576, "b": 11.126, "c": 3.979}, "sites": [["V", "2a", 0, 0, 0], ["Pd", "2c", 0, 0.5, 0], ["Pd", "4g", 0.0084, 0.2439, 0], ["Pd", "4h", 0.2379, 0.8798, 0.5], ["Au", "4h", 0.2408, 0.6261, 0.5]], "relaxed_in": "r²SCAN", "starting_structure": "a calculated one from the Alexandria database"}, "values": {"plasma_frequency_eV": 3.59, "rms_fermi_velocity_1e5_m_per_s": 3.92, "resistivity_times_mean_free_path_1e-16_ohm_m2": 17.5, "lowest_plasma_frequency_eV": 3.09, "highest_plasma_frequency_eV": 4.3, "resistivity_times_mean_free_path_along_best_axis_1e-16_ohm_m2": 13.3, "resistivity_times_mean_free_path_along_worst_axis_1e-16_ohm_m2": 21.2, "spin_polarisation_of_current_percent": -15}, "ground_state": {"method": "r²SCAN", "program": "dft", "energy_above_hull_meV_per_atom": 7, "magnetic_order": "ferromagnetic"}, "notes_on_the_results": {"notes": ["The plasma frequency is 4.30 eV along a, 3.25 along b and 3.09 along c, with a root mean square of 3.59.", "The resistivity times λ is 13.3 × 10⁻¹⁶ Ω m² along a, 20.4 along c and 21.2 along b, with a harmonic mean of 17.5.", "The mean plasma frequency is 2.34 eV for the majority spin and 2.72 eV for the minority spin, which add in squares. In these sums the two spins have 0.36 and 0.13 states per eV and atom, with root-mean-square velocities of 2.99 and 5.76 × 10⁵ m/s. With one relaxation time, the current's spin polarisation is 15%, in favour of the minority spin.", "The remaining notes are on the crystal's structure and ground state.", "Another structure of this formula, one built by analogy with a form of NbPd₅Au₂, in space group I4/mmm, lies 7 meV per atom below the crystal."]}, "run_times": {"this_property": ["r²SCAN single point with band energies, 14 runs (16 atoms, 400 k-points, spin-polarised): from 39 s (bands at 160 k-points) to 2.3 min (bands at 254 k-points) on 16 vCPUs, summing to 22 min.", "BoltzTraP2, band interpolation and Boltzmann transport, 4 runs (16 atoms, 22 bands): from 7 s (64 irreducible k-points) to 18 s (1,017 irreducible k-points) on 4 vCPUs (AMD EPYC), summing to 43 s.", "Together these used 6.0 vCPU-hours."]}}